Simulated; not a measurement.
{"formula": "Lu2Pd2O7", "space_group": "Fd-3m", "property": "relaxed structure and formation energy", "method": {"name": "r²SCAN", "program": "dft", "known_error": "On oxides and halides in our tests, it missed measured formation enthalpies by 0.07 eV per atom and volumes by 1% on average. Its competing phases and elements may have used any of our builds. Put on one zero, their energies agreed within 0.13 meV per atom in nine of ten, but about one magnetic run in fifty ended in another state."}, "notes": ["A learned potential took the relaxation's first steps, and DFT finished it. No distortion of lower symmetry was looked for, except any that an order of spins or orbitals brings, so the crystal may be unstable against one.", "The hull is built from a list of measured and predicted phases of these elements, in the same method. Most of those were relaxed by a learned potential and then loosely by DFT, which in a few left the potential's cell as it was.", "In our tests the cohesive energies of 22 transition metals missed by 0.4 eV per atom on average, and a compound carries its elements' errors in proportion.", "A label such as O1 counts that element's sites, in the structure's order.", "The formation energy is relative to hcp Lu (ferromagnetic in r²SCAN, unlike the real metal; the moments lower that metal by about 25 meV per Lu atom), fcc Pd (ferromagnetic in r²SCAN, unlike the real metal; the moments lower that metal by about 10 meV per Pd atom) and O₂ molecules.", "Our list of phases has no other structure of this formula, so none was compared.", "In our tests on compounds of Rh, Ir, Pd, Pt or Au with oxygen or a halogen, the gap in r²SCAN was typically 30 to 50% narrower than HSE06's, which may itself be too wide."], "values": {"formation_energy_eV_per_atom": -2.127, "energy_above_hull_meV_per_atom": 0, "cohesive_energy_eV_per_atom": 5.47, "band_gap_eV": 1.45, "gap_is_direct": false, "least_direct_gap_eV": 1.88, "density_g_per_cm3": 8.87, "volume_Å3_per_atom": 11.48, "magnetic_order": "none", "dimensions_of_bonding": 3, "is_polar": false, "nearest_neighbours_Å": {"Pd–O": 2.0, "Lu–O": 2.17}, "neighbours": {"Lu": "8 O (2 at 2.17 and 6 at 2.39 Å) [distorted LuO₈ cube]", "Pd": "6 O at 2.00 Å [PdO₆ octahedron, angles 80 to 100°]", "O1": "4 Lu at 2.17 Å", "O2": "2 Pd at 2.00 Å (126° apart) and 2 Lu at 2.39 Å"}, "shortest_distances_of_other_pairs_Å": {"Lu–Lu": 3.55, "Lu–Pd": 3.55, "Pd–Pd": 3.55}, "lowest_mixture_of_other_formulas": [{"formula": "LuPd2O4", "space_group": "I4_1/a", "share_of_atoms": 0.636, "formation_energy_eV_per_atom": -1.782, "structure_is_by_analogy": true}, {"formula": "Lu2O3", "space_group": "Ia-3", "share_of_atoms": 0.227, "formation_energy_eV_per_atom": -3.86, "structure_is_from": "the Materials Project"}, {"formula": "O2", "space_group": "C2/m", "share_of_atoms": 0.136, "formation_energy_eV_per_atom": -0.028, "structure_is_from": "the Materials Project"}], "energy_above_that_mixture_meV_per_atom": -112}, "structure": {"origin_choice": 2, "cell": {"a": 10.034}, "sites": [["Lu", "16c", 0, 0, 0], ["Pd", "16d", 0.5, 0.5, 0.5], ["O", "8a", 0.125, 0.125, 0.125], ["O", "48f", 0.409, 0.125, 0.125]], "relaxed_in": "r²SCAN", "before_relaxation": {"source": "a guess, made by putting other elements into another crystal's structure, and relaxing or resizing it with learned potentials", "space_group": "Fd-3m", "origin_choice": 2, "cell": {"a": 10.018}, "sites": [["Lu", "16c", 0, 0, 0], ["Pd", "16d", 0.5, 0.5, 0.5], ["O", "8a", 0.125, 0.125, 0.125], ["O", "48f", 0.4088, 0.125, 0.125]]}}, "notes_on_the_results": {"notes": ["Through its 8 O, Lu shares edges with 6 Lu and 6 Pd. Through its 6 O, Pd shares edges with 6 Lu, and corners with 6 Pd (Pd–O–Pd 126°).", "The relaxed crystal is itself among the listed phases, one built by analogy with a form of Lu₂Pt₂O₇.", "No moments survive from a start with parallel spins.", "The band gap is indirect, from X to Γ. The least direct gap lies at a point near k = (0.45, 0, 0). Here k is in the reciprocal axes of the conventional cell."]}, "run_times": {"relaxation_and_ground_state": ["The learned potential PET-MAD, first guess at the structure, which DFT may not use (22 atoms): 7 s on 4 vCPUs (AMD EPYC).", "r²SCAN single point, 2 runs (22 atoms): 18 s (6×6×6 k-mesh) and 25 s (4×4×4 k-mesh, spin-polarised) on 4 vCPUs (Intel Xeon).", "r²SCAN relaxation (22 atoms, 4×4×4 k-mesh, 5 steps): 17 s on 4 vCPUs (Intel Xeon).", "r²SCAN single point with band energies, 3 runs (22 atoms, 4×4×4 k-mesh): from 18 s (bands at 20 k-points) to 26 s (bands at 11 k-points) on 4 vCPUs (Intel Xeon), summing to 69 s.", "Together these used 9.1 vCPU-minutes."]}}